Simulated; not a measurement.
{"material": "amorphous P₂Si₂O₉ on Ge₇Sn", "family": "amorphous insulators on silicon, germanium and other cubic channels", "design": {"channel": "Ge7Sn", "host": "Si", "guest": "P", "share": 0.5, "nitrogen": 0}, "what": "one cell of amorphous P₂Si₂O₉", "formula": "O81P18Si18", "method": "Quenched from the melt with the learned potential PET-MAD, which also gave the vibrations, and relaxed with its cell in r²SCAN (our DFT code). The gap with vibrations is from one snapshot, so its difference from the gap at rest is noisy. A gap is at Γ. It passes over one filled level for every 20 anions, and up to as many empty ones that are spread over fewer than ten atoms. The optical permittivity is from r²SCAN in VASP.", "check_against_measurements": {"summary": "This method failed its check, against internal photoemission from one group on 12 channels and photoemission from seven groups on silicon. Between channels, a change in the insulator's conduction edge over the channel's valence edge was 0.68 eV off (root mean square), where 0.5 was allowed and predicting no change gives 0.70. A change of insulator was 0.69 eV off for electrons, against 0.64, and 0.87 for holes, against 0.92. Without silica, both were about twice as far off as predicting no change. Against internal photoemission, the conduction edges of insulators other than silica lay 0.5 eV too low on silicon, on average, and 0.5 eV too high on germanium. Barriers for holes were 0.7 eV too high on average, and Al₂O₃'s and HfO₂'s on silicon 0.9 to 2.3 eV too high. Nine of the alloy channels weren't compared, SiGe among them. The channel's gap, which the barrier for electrons subtracts, is unchecked, as are the density, the permittivity and the bonds.", "properties": {}}, "caveats": ["By our own rule, a cell is partly crystallised if its cations' strongest Bragg peak is over half a perfect crystal's. Glassy ones have 0.15 to 0.4 of it, and some lie between.", "The hybrid's gaps of these glasses can miss those of real films by about 2 eV either way. Silica's is 9.9 eV against a measured 8.9 (Afanas'ev and Stesmans, 2000)."], "quench_ps": 13.8, "partly_crystallised": false, "density_g_cm3": 2.232, "optical_permittivity_zz": 2.132, "gap_ev": {"r2scan": 5.728, "hse06": 6.846, "dielectric_dependent_pbe0": 9.924, "dielectric_dependent_pbe0_with_vibrations": 9.158}, "cations": {"P": {"anions_around": 4.0, "median_bond_angstrom": 1.567}, "Si": {"anions_around": 4.111, "median_bond_angstrom": 1.627}}, "largest_force_left_ev_angstrom": 0.025, "structure_from_learned_potential": {"lattice_angstrom": [[12.013, 0.0, 0.0], [0.0, 12.013, 0.0], [0.0, 0.0, 12.013]], "sites_fractional": [["O", 0.0454, 0.9708, 0.0267], ["O", 0.6318, 0.0569, 0.4704], ["O", 0.6996, 0.0777, 0.1292], ["O", 0.2873, 0.6156, 0.7042], ["O", 0.419, 0.2801, 0.377], ["O", 0.6992, 0.2453, 0.3999], ["O", 0.9722, 0.3648, 0.125], ["Si", 0.7945, 0.5537, 0.4272], ["O", 0.5492, 0.5564, 0.2072], ["O", 0.9835, 0.6164, 0.1785], ["O", 0.535, 0.2444, 0.7307], ["O", 0.5147, 0.1253, 0.2388], ["O", 0.2042, 0.2274, 0.8166], ["O", 0.5125, 0.9777, 0.0695], ["Si", 0.1652, 0.35, 0.7902], ["O", 0.0767, 0.8356, 0.8542], ["Si", 0.3455, 0.5317, 0.7978], ["Si", 0.0014, 0.8636, 0.9607], ["O", 0.2432, 0.6967, 0.5212], ["O", 0.2982, 0.8077, 0.8911], ["O", 0.4095, 0.0773, 0.4208], ["Si", 0.415, 0.3204, 0.5049], ["O", 0.2939, 0.1384, 0.2463], ["P", 0.5597, 0.5915, 0.3364], ["Si", 0.8068, 0.1183, 0.1985], ["O", 0.9482, 0.3504, 0.4705], ["P", 0.7678, 0.7871, 0.5364], ["O", 0.0354, 0.6943, 0.5684], ["O", 0.8437, 0.2457, 0.8314], ["P", 0.0281, 0.0963, 0.0587], ["P", 0.0306, 0.2745, 0.4261], ["P", 0.0657, 0.3517, 0.1997], ["O", 0.0321, 0.3557, 0.8138], ["O", 0.9858, 0.0126, 0.629], ["O", 0.8181, 0.892, 0.5036], ["O", 0.1136, 0.6508, 0.3682], ["P", 0.934, 0.7308, 0.14], ["O", 0.8238, 0.7048, 0.0708], ["O", 0.5919, 0.6479, 0.7252], ["O", 0.9204, 0.5619, 0.3795], ["Si", 0.4424, 0.1553, 0.6893], ["O", 0.4667, 0.7803, 0.0071], ["P", 0.1225, 0.6513, 0.4978], ["O", 0.0383, 0.258, 0.2983], ["O", 0.5157, 0.4076, 0.0711], ["P", 0.925, 0.3001, 0.7614], ["O", 0.5439, 0.1997, 0.0363], ["O", 0.9188, 0.0912, 0.1331], ["O", 0.732, 0.719, 0.8663], ["Si", 0.2667, 0.1202, 0.8691], ["Si", 0.0228, 0.5721, 0.299], ["P", 0.609, 0.454, 0.1478], ["P", 0.7061, 0.6824, 0.7449], ["O", 0.4133, 0.3179, 0.917], ["O", 0.2749, 0.1337, 0.003], ["O", 0.8159, 0.6753, 0.5015], ["O", 0.1332, 0.5154, 0.5188], ["Si", 0.7444, 0.1166, 0.4357], ["O", 0.7862, 0.4266, 0.3365], ["O", 0.2199, 0.8156, 0.6929], ["P", 0.9513, 0.1188, 0.5853], ["Si", 0.7702, 0.4704, 0.6659], ["O", 0.4842, 0.0446, 0.6228], ["O", 0.9187, 0.8125, 0.2284], ["O", 0.6606, 0.8442, 0.0266], ["O", 0.6482, 0.8765, 0.3025], ["Si", 0.201, 0.8699, 0.8173], ["P", 0.5821, 0.8215, 0.3877], ["O", 0.4425, 0.4571, 0.7444], ["O", 0.3691, 0.2744, 0.121], ["O", 0.7507, 0.7822, 0.6696], ["O", 0.7145, 0.4795, 0.096], ["O", 0.8081, 0.0735, 0.3259], ["O", 0.1707, 0.3641, 0.6521], ["O", 0.6871, 0.6036, 0.3532], ["P", 0.3024, 0.729, 0.6391], ["O", 0.7961, 0.5894, 0.7258], ["Si", 0.4067, 0.1585, 0.3146], ["O", 0.6411, 0.7738, 0.4949], ["O", 0.239, 0.4534, 0.8344], ["O", 0.6633, 0.4165, 0.7238], ["O", 0.9775, 0.2204, 0.6654], ["O", 0.1225, 0.1173, 0.1431], ["O", 0.543, 0.9224, 0.8653], ["O", 0.3177, 0.4212, 0.5125], ["O", 0.3879, 0.6172, 0.896], ["Si", 0.5044, 0.0179, 0.4933], ["O", 0.7558, 0.4807, 0.5342], ["O", 0.0242, 0.1691, 0.962], ["P", 0.545, 0.8857, 0.9804], ["O", 0.179, 0.3145, 0.1539], ["Si", 0.54, 0.3749, 0.6958], ["O", 0.0196, 0.7588, 0.045], ["O", 0.8819, 0.3991, 0.6894], ["O", 0.3807, 0.113, 0.799], ["O", 0.0266, 0.1538, 0.4761], ["O", 0.2091, 0.0017, 0.8342], ["O", 0.1564, 0.3152, 0.4535], ["Si", 0.7713, 0.7861, 0.9747], ["P", 0.7285, 0.324, 0.3023], ["Si", 0.5667, 0.0933, 0.1196], ["P", 0.1952, 0.4066, 0.537], ["O", 0.0926, 0.4572, 0.2747], ["P", 0.3522, 0.7202, 0.9714], ["O", 0.4145, 0.7682, 0.6207], ["O", 0.3699, 0.227, 0.5946], ["O", 0.8293, 0.1359, 0.5412], ["O", 0.4897, 0.8911, 0.4456], ["O", 0.7925, 0.2555, 0.215], ["O", 0.5155, 0.7158, 0.3395], ["O", 0.8685, 0.8721, 0.9384], ["P", 0.4539, 0.2958, 0.0289], ["O", 0.5248, 0.3714, 0.5604], ["O", 0.4955, 0.5175, 0.4066], ["Si", 0.2456, 0.1904, 0.1281], ["O", 0.2867, 0.6881, 0.0677], ["O", 0.6145, 0.3579, 0.244]]}, "structure_after_r2scan": {"lattice_angstrom": [[12.129, -0.025, -0.022], [-0.025, 12.236, -0.493], [-0.022, -0.493, 11.847]], "sites_fractional": [["O", 0.0491, 0.9601, 0.0436], ["O", 0.6345, 0.061, 0.4463], ["O", 0.6983, 0.0895, 0.1042], ["O", 0.2915, 0.6099, 0.7045], ["O", 0.4196, 0.276, 0.3775], ["O", 0.6985, 0.2492, 0.3896], ["O", 0.9833, 0.3455, 0.0982], ["Si", 0.787, 0.5503, 0.4391], ["O", 0.5397, 0.5487, 0.2185], ["O", 0.9778, 0.624, 0.1841], ["O", 0.5316, 0.2535, 0.7341], ["O", 0.5187, 0.1348, 0.2248], ["O", 0.2021, 0.2276, 0.8067], ["O", 0.512, 0.9863, 0.0499], ["Si", 0.1657, 0.3483, 0.7851], ["O", 0.0873, 0.8305, 0.8601], ["Si", 0.3436, 0.5341, 0.8013], ["Si", 0.0076, 0.8532, 0.9669], ["O", 0.2445, 0.6835, 0.5234], ["O", 0.3059, 0.8192, 0.9007], ["O", 0.4173, 0.071, 0.3992], ["Si", 0.4139, 0.3215, 0.5079], ["O", 0.2976, 0.1398, 0.2332], ["P", 0.5467, 0.582, 0.353], ["Si", 0.8065, 0.1269, 0.1765], ["O", 0.9525, 0.3606, 0.4729], ["P", 0.758, 0.7826, 0.5635], ["O", 0.0406, 0.6889, 0.5864], ["O", 0.8494, 0.2521, 0.8364], ["P", 0.0321, 0.0875, 0.0453], ["P", 0.0269, 0.2815, 0.4168], ["P", 0.0616, 0.3488, 0.1907], ["O", 0.0354, 0.3561, 0.8164], ["O", 0.9895, 0.0204, 0.5967], ["O", 0.8102, 0.8834, 0.5362], ["O", 0.1057, 0.6432, 0.3777], ["P", 0.9419, 0.7396, 0.1497], ["O", 0.8248, 0.721, 0.0896], ["O", 0.593, 0.6365, 0.7324], ["O", 0.9066, 0.5718, 0.382], ["Si", 0.4415, 0.1643, 0.684], ["O", 0.4775, 0.7848, 0.0059], ["P", 0.1219, 0.6434, 0.5077], ["O", 0.0238, 0.2639, 0.2859], ["O", 0.5208, 0.4053, 0.0646], ["P", 0.926, 0.3028, 0.7636], ["O", 0.5355, 0.2016, 0.0204], ["O", 0.918, 0.1006, 0.1109], ["O", 0.7239, 0.7086, 0.8889], ["Si", 0.2634, 0.1238, 0.8579], ["Si", 0.0088, 0.5748, 0.3021], ["P", 0.6071, 0.454, 0.1516], ["P", 0.7036, 0.6757, 0.7612], ["O", 0.4, 0.3184, 0.916], ["O", 0.2749, 0.1441, 0.9939], ["O", 0.803, 0.6701, 0.5234], ["O", 0.133, 0.5107, 0.5224], ["Si", 0.7433, 0.1235, 0.4163], ["O", 0.7864, 0.4264, 0.3393], ["O", 0.2311, 0.8068, 0.698], ["P", 0.9505, 0.1248, 0.5665], ["Si", 0.7721, 0.4679, 0.6749], ["O", 0.4933, 0.0606, 0.6089], ["O", 0.9448, 0.8276, 0.2396], ["O", 0.6673, 0.8588, 0.0357], ["O", 0.661, 0.8379, 0.3199], ["Si", 0.2085, 0.8693, 0.8228], ["P", 0.5841, 0.8072, 0.4056], ["O", 0.4457, 0.461, 0.7562], ["O", 0.3713, 0.2824, 0.1232], ["O", 0.7447, 0.7778, 0.6982], ["O", 0.7126, 0.485, 0.1075], ["O", 0.805, 0.0804, 0.3011], ["O", 0.1626, 0.3573, 0.6448], ["O", 0.6719, 0.5894, 0.3756], ["P", 0.3095, 0.7174, 0.6407], ["O", 0.7972, 0.5886, 0.7382], ["Si", 0.4101, 0.1573, 0.3041], ["O", 0.6316, 0.7728, 0.5216], ["O", 0.2393, 0.4541, 0.8294], ["O", 0.666, 0.4161, 0.7308], ["O", 0.9723, 0.223, 0.6586], ["O", 0.1206, 0.1313, 0.1302], ["O", 0.5623, 0.8974, 0.8537], ["O", 0.3151, 0.4176, 0.5198], ["O", 0.3782, 0.6247, 0.9047], ["Si", 0.5107, 0.0235, 0.4776], ["O", 0.7593, 0.4741, 0.5417], ["O", 0.0325, 0.1282, 0.9332], ["P", 0.5552, 0.8835, 0.9738], ["O", 0.1833, 0.3199, 0.1654], ["Si", 0.5415, 0.3796, 0.7024], ["O", 0.0211, 0.7508, 0.0458], ["O", 0.8819, 0.3994, 0.6993], ["O", 0.3765, 0.1159, 0.7857], ["O", 0.0212, 0.1636, 0.4582], ["O", 0.2139, 0.9998, 0.8284], ["O", 0.1551, 0.3166, 0.4385], ["Si", 0.7749, 0.7897, 0.989], ["P", 0.727, 0.3264, 0.297], ["Si", 0.566, 0.103, 0.1003], ["P", 0.1925, 0.4035, 0.535], ["O", 0.0706, 0.4586, 0.2688], ["P", 0.3562, 0.7354, 0.98], ["O", 0.421, 0.7512, 0.6201], ["O", 0.3688, 0.2312, 0.5923], ["O", 0.8285, 0.1394, 0.5237], ["O", 0.4962, 0.8925, 0.4477], ["O", 0.7934, 0.2612, 0.2044], ["O", 0.5072, 0.7049, 0.3631], ["O", 0.8755, 0.8609, 0.942], ["P", 0.4485, 0.2982, 0.0246], ["O", 0.5243, 0.3721, 0.5649], ["O", 0.4778, 0.5106, 0.4144], ["Si", 0.247, 0.1987, 0.1238], ["O", 0.2952, 0.7201, 0.0823], ["O", 0.6143, 0.3586, 0.2407]]}, "run_times": ["r²SCAN and HSE06 on the channel's crystal in our DFT code (8 atoms): 55 s on 16 vCPUs (Intel Xeon).", "melt, quench and vibrations of the glass with PET-MAD, 6 runs (117 atoms): 1,514 to 3,008 s each on 4 vCPUs (AMD EPYC, Intel Xeon).", "r²SCAN relaxation of the glass in our DFT code, 6 runs (117 atoms): 183 to 1,057 s each on 16 vCPUs (AMD EPYC).", "levels of the glass in our DFT code, once with HSE06 and twice with dielectric-dependent PBE0, 6 runs (117 atoms): 254 to 480 s each on 16 vCPUs (AMD EPYC).", "melt and quench of the insulator on the channel with PET-MAD, 10 runs (247 atoms): 591 to 1,438 s each on 16 vCPUs (AMD EPYC, Intel Xeon).", "r²SCAN relaxation of the stack in our DFT code, 10 runs (247 atoms): 266 to 717 s each on 16 vCPUs (AMD EPYC, Intel Xeon)."]}